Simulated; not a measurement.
{"formula": "Ba(OH)I·4H2O", "space_group": "P-1", "property": "lattice thermal conductivity", "of": {"temperature_K": 300}, "method": {"name": "the phonons' Boltzmann equation with three-phonon, four-phonon and isotope scattering, and wave-like tunnelling between branches, on forces from r²SCAN+rVV10", "program": "The DFT code, phono3py 4.13 and FourPhonon 1.3, with our own scripts for the force constants", "known_error": "In our tests near 300 K, some in PBEsol, crystals that were too anharmonic for this method or had imaginary modes came out at 0.3 to 4 times the measured value."}, "notes": ["Wavevectors q are in the reciprocal axes of the conventional cell.", "The values leave out spin–orbit coupling.", "The remaining notes are on the crystal's structure and ground state.", "The gap in r²SCAN+rVV10 is typically 20 to 30% too narrow, by our tests.", "With spin–orbit coupling a gap in r²SCAN+rVV10 is usually too narrow, so it needn't be nearer the real one than the gap without."], "caution": "Some of these results are doubtful; see the notes after them.", "structure": {"cell": {"a": 6.23, "b": 8.002, "c": 8.017, "alpha": 90.59, "beta": 107.17, "gamma": 90.56}, "sites": [["Ba", "2i", 0.1742, 0.0402, 0.2804], ["O", "2i", 0.159, 0.8455, 0.571], ["O", "2i", 0.1859, 0.8377, 0.9948], ["O", "2i", 0.2118, 0.1741, 0.8356], ["O", "2i", 0.4423, 0.1636, 0.603], ["O", "2i", 0.4921, 0.1821, 0.1502], ["H", "2i", 0.1297, 0.7301, 0.5309], ["H", "2i", 0.1476, 0.2856, 0.8231], ["H", "2i", 0.1609, 0.7239, 0.0264], ["H", "2i", 0.297, 0.8395, 0.6757], ["H", "2i", 0.3156, 0.8293, 0.9426], ["H", "2i", 0.3226, 0.1723, 0.9574], ["H", "2i", 0.3596, 0.1678, 0.6916], ["H", "2i", 0.4712, 0.2998, 0.1698], ["H", "2i", 0.5035, 0.276, 0.6033], ["I", "2i", 0.1667, 0.4978, 0.2855]], "relaxed_in": "r²SCAN+rVV10", "starting_structure": "a measured one from the Crystallography Open Database"}, "values": {"conductivity_W_per_m_K": null}, "ground_state": {"method": "r²SCAN+rVV10", "program": "dft", "energy_above_hull_meV_per_atom": 0, "magnetic_order": "none"}, "notes_on_the_results": {"notes": ["The conductivity isn't settled, since the calculation gives its phonons a mean width of 18.6% of their frequencies, counting none as over 100%, which is too wide for the method, whose limit is 8%. That width may be the method's error, since the crystal has stiff bonds, with phonons up to 3699 cm⁻¹, and where such bonds swing, as in a molecular ion, this method can overstate four-phonon scattering. Without four-phonon scattering, whose calculated rates are unsure once they are so high, the mean width would be 4.3%. The fitted force constants give no imaginary phonon.", "Much of the heat would pass by tunnelling between modes, which this method overestimates in a crystal of weakly bound layers, chains or molecules. The solution itself came to 1.30 W/(m K), as a mean over directions. That and the figures below may be far off, and count as no values. In our tests, crystals that were too anharmonic mostly came out at 0.4 to 0.9 times their measured conductivities, but CuI at 4 times. The force constants were fitted to the forces in 142 randomly displaced supercells, with Born charges found by perturbation theory with r²SCAN.", "By direction, the solution came to 1.02 W/(m K) along a, 1.81 along b and 1.07 along c. The lowest isn't settled, since much of it is tunnelling between modes, which this method overestimates across weakly bound layers or chains.", "The heat capacity is 1.85 MJ/(m³ K). In displacements as large as classical thermal motion's, the cubic forces are 23% of the harmonic ones. The strongest bonds set that figure, which says little of a loosely held atom. Over all the modes, most of which carry little heat, the phonons' widths are on average 18.6% of their frequencies, and would be 4.3% without four-phonon scattering. Four-phonon collisions make 31% of the scattering of those that carry the heat.", "Half of the heat is carried by phonons below 29 cm⁻¹, and nine tenths below 82, in a spectrum that reaches 3699 and whose widest gap runs from 1702 to 2681. Half is carried by free paths of over 7.6 nm, in modes that hold 0.58% of the heat capacity. Half is carried by phonons that are faster than 1.5 km/s, and half by those that live longer than 5.1 ps. These medians follow whichever modes still carry the heat, so more scattering can raise them.", "By frequency, in steps of 20 cm⁻¹ from zero, the shares of the heat are 18, 49, 13, 9, 4, 1, 1, 0 and 1%, with 4% above 180. By branch, counted from the lowest at each wavevector, the first 6 carry 15, 31, 23, 2, 2 and 2%, and the other 90 together 25%.", "These are the 8 modes with the largest shares of the heat on this mesh of 175 wavevectors, each with its number of equivalent wavevectors, its frequency, speed and lifetime, and their joint share: branch 3 at q = (1/7, 0, 0), ×2, 28 cm⁻¹, 3.0 km/s, 16 ps, 8.9%; branch 3 at q = (0, 0, 1/5), ×2, 31 cm⁻¹, 2.8 km/s, 9.1 ps, 5.0%; branch 2 at q = (0, 0, 1/5), ×2, 19 cm⁻¹, 2.3 km/s, 12 ps, 4.5%; branch 2 at q = (1/7, 0, 0), ×2, 19 cm⁻¹, 2.0 km/s, 14 ps, 3.5%; branch 2 at q = (0, 1/5, 0), ×2, 13 cm⁻¹, 1.5 km/s, 20 ps, 3.2%; branch 2 at q = (1/7, 0, −1/5), ×2, 15 cm⁻¹, 1.6 km/s, 16 ps, 2.9%; branch 2 at q = (0, 1/5, 1/5), ×2, 22 cm⁻¹, 1.9 km/s, 9.2 ps, 2.0%; branch 2 at q = (0, 1/5, −1/5), ×2, 22 cm⁻¹, 2.0 km/s, 8.3 ps, 2.0%. The modes nearest Γ also stand for the longer waves that the mesh misses, so their shares, and those of the lowest frequencies, depend on the mesh. The four-phonon rates are sampled at random, so the lifetime and share of a mode that is scattered mostly that way can be far off.", "It would be 22% higher without four-phonon scattering, the same with one isotope of each element, and the same by relaxation times, which treat every collision as resisting the flow. Tunnelling between modes gives 74% of it, or 0.97 W/(m K), which is left out of the shares of the heat above. Our own correction for the longest sound waves, which phono3py's mesh samples poorly, gives 5% of the conductivity. In grains of 100 nm, whose walls scatter every phonon, it is 1.26 W/(m K), or 97% as much. That includes 0.97 W/(m K) of tunnelling, which was calculated again with the walls' scattering added to the modes' widths. Of the heat in those grains, tunnelling aside, half is carried below 31 cm⁻¹ and nine tenths below 85, and the lowest three branches carry 64%. Tunnelling isn't calculated again for the mean values without four-phonon scattering and with one isotope of each element, but is held at 0.97 W/(m K).", "By the fitted force constants, the lowest optical mode at Γ is 39 cm⁻¹, moving the atoms mostly along c, with 63% of its kinetic energy on I, 24% on Ba and 11% on O; and the lowest mode of the waves that double the cell, at q = (0, 1/2, 0), is 21 cm⁻¹, moving the atoms mostly along c, with 62% of its kinetic energy on Ba and 32% on O. Under 40 cm⁻¹ the fit can be off by tens of cm⁻¹, and can hide a weak instability. A mode can be low because its atoms are heavy, so these shares needn't show which atom is held most loosely.", "At 300 K its phonons are strongly damped. Heat then also shifts their frequencies, which is left out, and can change the value by a third or more. The widths and the four-phonon share may be too high, and the conductivity too low, since the crystal has stiff bonds, with phonons up to 3699 cm⁻¹, and where such bonds swing, as in a molecular ion, this method can overstate four-phonon scattering. Hydrogen's zero-point motion is large, and its effect on the force constants is left out. In our test, r²SCAN gave LiH 1.5 times its measured conductivity, and NaH 3 times a pressed pellet's.", "In its harmonic spectrum, by frozen waves, a mode at Γ or on the zone's boundary is too soft, beside the calculation's noise, to be sure of its frequency or that it's real."]}, "run_times": {"this_property": ["Drawing of randomly displaced supercells: 6 s on 4 vCPUs (AMD EPYC).", "r²SCAN+rVV10 single point, 146 runs: from 7 s (96 atoms, 4 k-points) to 35 s (160 atoms, 2 k-points) on 16 vCPUs, summing to 33 min.", "r²SCAN DFPT permittivity and Born charges with their ground state (32 atoms, 24 k-points, further k-points of its own for the field's response): 29 s on 16 vCPUs (AMD EPYC).", "phono3py and FourPhonon, phonon Boltzmann transport with three-phonon scattering and randomly sampled four-phonon processes, after a fit of force constants to given forces (32 atoms, 175 three-phonon q-points): 35 min on 32 vCPUs (AMD EPYC).", "Together these used 28 vCPU-hours."]}}